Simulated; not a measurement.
{"formula": "CaLa2Zn4Si4", "space_group": "Immm", "property": "plasma frequency and Fermi velocity", "method": {"name": "r²SCAN", "program": "The DFT code and BoltzTraP2 26.3.1", "known_error": "In our tests on 28 metals, its plasma frequencies missed the measured ones by 13% in the median and were mostly too high, most of all in the magnets Fe and FeSn, at 1.7 and 2.6 times the measured."}, "notes": ["BoltzTraP2 interpolated the bands from 433 irreducible k-points. The sums over the Fermi surface are at 300 K, without spin–orbit coupling. The plasma frequency is Drude's, unscreened. All electrons are taken to have one mean free path λ, which isn't calculated. Correlations that make electrons heavier are left out."], "structure": {"cell": {"a": 4.216, "b": 4.306, "c": 24.495}, "sites": [["Ca", "2a", 0, 0, 0], ["La", "4j", 0.5, 0, 0.1459], ["Zn", "4i", 0, 0, 0.2502], ["Zn", "4j", 0.5, 0, 0.4067], ["Si", "4i", 0, 0, 0.452], ["Si", "4j", 0.5, 0, 0.3076]], "relaxed_in": "r²SCAN", "starting_structure": "a calculated one from the Open Quantum Materials Database"}, "values": {"plasma_frequency_eV": 2.5, "rms_fermi_velocity_1e5_m_per_s": 3.41, "resistivity_times_mean_free_path_1e-16_ohm_m2": 29.8, "lowest_plasma_frequency_eV": 1.75, "highest_plasma_frequency_eV": 2.89, "resistivity_times_mean_free_path_along_best_axis_1e-16_ohm_m2": 22.3, "resistivity_times_mean_free_path_along_worst_axis_1e-16_ohm_m2": 56.3}, "ground_state": {"method": "r²SCAN", "program": "dft", "energy_above_hull_meV_per_atom": 19, "magnetic_order": "none"}, "notes_on_the_results": {"notes": ["The plasma frequency is 2.89 eV along a, 2.72 along b and 1.75 along c, with a root mean square of 2.50. On their own k-mesh, these sums have 0.42 states per eV and atom at the Fermi level.", "The resistivity times λ is 22.3 × 10⁻¹⁶ Ω m² along a, 26.3 along b and 56.3 along c, with a harmonic mean of 29.8."]}, "run_times": {"this_property": ["r²SCAN single point with band energies, 5 runs (11 atoms, 200 k-points): from 11 s (bands at 75 k-points) to 18 s (bands at 433 k-points) on 16 vCPUs (AMD EPYC), summing to 78 s.", "BoltzTraP2, band interpolation and Boltzmann transport, 3 runs (11 atoms, 4 bands): from 2 s (75 irreducible k-points) to 3 s (433 irreducible k-points) on 4 vCPUs (AMD EPYC), summing to 7 s.", "Together these used 21 vCPU-minutes."]}}